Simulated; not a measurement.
{"formula": "Ni4Ir3", "space_group": "I4/mmm", "property": "magnetocrystalline anisotropy and orbital moments", "method": {"name": "r²SCAN with spin–orbit coupling, in the projected form, by second variation, summed by tetrahedra", "program": "dft", "known_error": "On 20 ferromagnetic metals in our tests, given their measured structures and orders, it had the measured easy direction for 16 and the anisotropy constant within a factor of two for 10, but another order can reverse its sign. r²SCAN has no unique form for spins that can tilt. On 60 random magnets with small cells, in the DFT code but with smearing, older PAW data and coarser k-meshes, the spin–orbit part in its multicollinear form, which we trust less, differed from the projected form's by a median of 21%, and had the other sign for 6. In the projected form, second variation came within 10% of self-consistent runs for 56 of the 58 of those that had both."}, "notes": ["With so heavy an element, second variation can be a third off a self-consistent result.", "The anisotropy is for 0 K, and includes the dipolar energy. We haven't tested the orbital moments against measurements.", "The remaining notes are on the crystal's structure and ground state.", "The magnetic orders were compared without spin–orbit coupling, which is strong on Ir, and can change which is lowest.", "r²SCAN can give a metal moments that are too large, or that the real one lacks, and can choose the wrong order."], "caution": "The crystal's structure or ground state is in some doubt; see the notes after the results.", "values": {"anisotropy_constant_MJ_per_m3": 4.51, "anisotropy_energy_meV_per_magnetic_atom": 0.49, "easy_axis": "c", "direction_is_clear_of_the_k_point_error": true, "orbital_moments_μB": {"spins along c": {"Ni1": 0.056, "Ni2": 0.057, "Ir1": 0.124, "Ir2": 0.05}, "spins along a": {"Ni1": 0.037, "Ni2": 0.03, "Ir1": 0.111, "Ir2": 0.039}}}, "structure": {"cell": {"a": 2.654, "c": 24.546}, "sites": [["Ni", "4e", 0, 0, 0.1386], ["Ni", "4e", 0, 0, 0.4281], ["Ir", "2a", 0, 0, 0], ["Ir", "4e", 0, 0, 0.2887]], "relaxed_in": "r²SCAN", "starting_structure": "a calculated one from the Alexandria database"}, "ground_state": {"method": "r²SCAN", "program": "dft", "energy_above_hull_meV_per_atom": 76, "magnetic_order": "antiferromagnetic", "kind_of_order_is_decided_in_this_method": false}, "notes_on_the_results": {"notes": ["In the calculated order, spins are parallel out to 5.50 Å, and opposed in all of the Ni1–Ni1 pairs at 5.78 Å and in none of the Ni1–Ni2 pairs at 5.86 Å. That leaves out the Ir atoms with smaller moments. An element's sites are numbered as they come in the structure. The real crystal's pattern can be another.", "Spin–orbit coupling is added to the collinear state by second variation. In r²SCAN the spin moments within atomic spheres are Ni1 ±0.81, Ni2 ±0.89, Ir1 ±0.73, Ir2 ±0.25 μB. The magnetic atoms are taken to be those of Ni1, Ni2 and Ir1.", "The easy axis is c. Spins at right angles to it, along a, cost 0.49 meV per magnetic atom more, so K = 4.51 MJ/m³, to within about 0.39 from the k-points and how they are summed. Within the plane, a is easier than [110] by 0.06 meV per magnetic atom.", "In meV per magnetic atom, the energy along a less that along c is made of +0.46 from spin–orbit coupling in second variation with smearing, +0.04 from removing the smearing and −0.02 from the dipolar fields between the atoms (without a sample's shape). Half the change in each element's spin–orbit energy is Ni −0.17, Ir +0.42. That splits what two elements cause together equally between them, and would add up to the first part if second order were exact. Here the shares add up to +0.24, which is far from it, so they are at best a rough guide to which element causes the anisotropy.", "Orbital moments are means over a site's atoms, projected on orthogonalised (Löwdin) atomic orbitals, in second variation, and positive where parallel to the atom's spin.", "The dipolar part is summed over the spin density of the run without spin–orbit coupling. It leaves out each atom's field on itself, taking an atom to be all the points that lie nearest to it.", "In its projected form, r²SCAN sees the spin density only along the direction that is being tested, so a tilt of the spins away from that direction has no exchange field.", "The finest k-mesh has 1,936 points. The directions' energies are summed on it by tetrahedra, which have no smearing but converge more slowly with the k-mesh. The density, the spin and orbital moments and the elements' shares have a Gaussian smearing of 0.1 eV. The PAW data and the cutoff, of 627 eV, are the defaults of the DFT code.", "The remaining notes are on the crystal's structure and ground state.", "The magnetic order is undecided, since the lowest states are too close to rank with confidence."]}, "run_times": {"this_property": ["r²SCAN single point (14 atoms, 242 k-points, spin-polarised): 13 s on 8 vCPUs (Intel Xeon).", "NumPy and SciPy, dipolar sum over the spin density: 2 s on 8 vCPUs (Intel Xeon).", "r²SCAN single point with force-theorem magnetic anisotropy, continued from the converged state, 2 runs (14 atoms, 242 k-points, spin-polarised): 52 s and 2.9 min (1,936-point k-mesh for the non-self-consistent bands) on 8 vCPUs (Intel Xeon).", "Together these used 32 vCPU-minutes."]}}